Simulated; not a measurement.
{"formula": "RbHfF5", "space_group": "Cmce", "property": "refractive index and optical absorption", "method": {"name": "r²SCAN by independent particles, moved to HSE06's gap, without excitons, local fields, phonons or spin–orbit coupling", "program": "dft", "known_error": "In our tests on 54 crystals with direct gaps over 1.2 eV, it missed the refractive index measured below the gap by 3% on average, while Abbe numbers were about a quarter too high, and absorption near the edge was often only half the measured."}, "notes": ["The onsets rest on HSE06's gap, which is too narrow in such halides, and leave out excitons, which lower a real edge and so take back part of that error. In our tests on five, that gap lay from 1.5 eV under the measured edge of absorption to 0.3 above it.", "Coordinates of k are in the reciprocal axes of the conventional cell.", "The remaining notes are on the crystal's structure and ground state.", "The gap of a halide in r²SCAN is typically 25 to 35% too narrow, by our tests."], "values": {"refractive_index_at_long_wavelengths": 1.51, "electronic_permittivity": 2.28, "refractive_index_at_589_nm": 1.52, "refractive_index_at_589_nm_by_polarisation": {"along a": 1.54, "along b": 1.51, "along c": 1.51}, "birefringence_at_long_wavelengths": 0.025, "birefringence_at_589_nm": 0.026, "abbe_number": 98, "onset_of_direct_absorption_at_1_per_μm_eV": 9.51, "onset_above_band_gap_eV": 0.4, "onset_of_direct_absorption_at_10_per_μm_eV": 9.88, "direct_absorption_at_589_nm_per_μm": 0, "efficiency_of_an_ideal_solar_cell_0.5_μm_thick_by_direct_absorption_percent": 0.0}, "structure": {"cell": {"a": 13.326, "b": 7.921, "c": 7.917}, "sites": [["Rb", "8d", 0.2033, 0, 0], ["Hf", "8f", 0, 0.1621, 0.3385], ["F", "8d", 0.4121, 0, 0], ["F", "8f", 0, 0.063, 0.7907], ["F", "8f", 0, 0.2096, 0.0643], ["F", "16g", 0.1443, 0.2142, 0.2895]], "relaxed_in": "r²SCAN", "starting_structure": "a measured one from the Crystallography Open Database"}, "ground_state": {"method": "r²SCAN", "program": "dft", "energy_above_hull_meV_per_atom": 0, "magnetic_order": "none"}, "notes_on_the_results": {"notes": ["Every transition is moved up by 1.58 eV, which makes the least direct gap 9.14 eV, as in HSE06. The band gap in HSE06 is 9.11 eV, and without phonons nothing is absorbed between the two.", "The transition across r²SCAN's least direct gap, at the zone-boundary point k = (1, 0, 0), is weak: its Kane energy 2|p|²/m is 0.04 eV, as a mean over polarisations (0.00 along a, 0.06 along b and 0.06 along c). That is summed over the 3 transitions within about 0.03 eV of the lowest. The first transition at that point whose mean Kane energy is 1 eV or more lies 0.74 eV higher.", "Direct absorption that is under 1 per μm, but can still matter in a thick piece, begins at the least direct gap of 9.14 eV.", "Some polarisation reaches 1 per μm at 9.41 eV, and at 9.59 eV all of them do, a spread of 0.18 eV. By axis, it is first reached at 9.41 eV along a, 9.58 eV along b and 9.59 eV along c.", "Up to 16 eV, the mean ε₂, smoothed by 0.1 eV, has peaks of 2.3 at 11.0 eV and 3.2 at 13.4 eV.", "The remaining notes are on the crystal's structure and ground state.", "The crystal's relaxation began in space group P2_1/c with 28 atoms in the primitive cell, and ended within 0.03 Å of the higher symmetry of space group Cmce."]}, "run_times": {"this_property": ["HSE06 single point with band energies (28 atoms, 20 k-points, bands at 8 k-points): 38 s on 16 vCPUs (AMD EPYC).", "r²SCAN single point with independent-particle optics (28 atoms, 48 k-points, 267 bands, k·p interpolation between the k-points): 76 s on 16 vCPUs (AMD EPYC).", "r²SCAN single point with independent-particle optics (28 atoms, 48 k-points, 1 k-point for the optics, 91 empty bands): 18 s on 16 vCPUs (AMD EPYC).", "Together these used 35 vCPU-minutes."]}}